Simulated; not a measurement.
{"formula": "Fe2TiSi", "space_group": "Fm-3m", "property": "point defect", "of": {"defect": "P on Si's site"}, "method": {"name": "HSE06 supercell at one k-point, with the atoms held where r²SCAN left them after a search in PBEsol, and corrected for its size", "program": "VASP 6.6.1, with our DFT code for the band gap and the permittivities, and pydefect 0.10.1 for the correction", "known_error": "Twenty donors' levels were 0.13 eV from measured ones on average, but the eight deeper than 0.1 eV were 0.3 off and the worst 1.2."}, "notes": ["Charges from +1 to −1 were calculated, in a supercell of 64 atoms whose images lie 9.8 Å apart. There, at one mean-value k-point, away from Γ, VASP relaxed eight defect structures with PBEsol, and then, with r²SCAN, the best at each charge that the defect held. A relaxation stops, often at its first step in the second functional, once it is predicted to gain under 4 meV more in the first or 8 meV in the second, and that gain is counted. One that runs out of steps may have up to 50 meV left. The size correction (after Kumagai and Oba) uses a static permittivity of 49.", "Only the nearest neighbours are listed, so longer bonds may be left out.", "HSE06 may make the gap of a non-magnetic compound of Fe far too wide, as it does pyrite's by over 1 eV, so levels may lie nearer one edge or both than is given.", "The remaining notes are on the crystal's structure and ground state.", "In an intermetallic compound, boride, carbide or silicide of a transition metal, the gap in r²SCAN can be too wide as well as too narrow."], "caution": "Some of these results are doubtful; see the notes after them.", "values": {"host_band_gap_eV": 1.93}, "structure": {"cell": {"a": 5.644}, "sites": [["Fe", "8c", 0.25, 0.25, 0.25], ["Ti", "4a", 0, 0, 0], ["Si", "4b", 0.5, 0.5, 0.5]], "relaxed_in": "r²SCAN", "starting_structure": "a calculated one from the Materials Cloud three-dimensional crystals database, as copied in the data set Massive Atomic Diversity"}, "ground_state": {"method": "r²SCAN", "program": "our DFT code", "energy_above_hull_meV_per_atom": 0, "magnetic_order": "none"}, "notes_on_the_results": {"notes": ["VASP then ran HSE06 on two of the defect's structures and on the perfect cell, with the atoms held. Those are the states that were stable in r²SCAN or might become so, and the hybrid hasn't tested any other charge. The valence-band top is the perfect cell's highest level, moved by r²SCAN's step from its k-point to the true top, and the gap of 1.9 eV is HSE06's by our DFT code.", "A carrier that is widely spread in r²SCAN isn't shown to be localised in the hybrid. In so small a cell its exchange with itself and the size correction then make its level too deep, so that isn't settled.", "As the Fermi level rises through the gap, the defect's charge seems to go from +1 to 0. (+1/0) isn't settled, and came out 1.13 eV above the valence-band top and 0.80 eV below the conduction-band bottom. No negative state was found to be stable in the gap.", "Counting from the valence-band top, the study from r²SCAN's energies, in the same gap, has (+1/0) shallow, under 0.01 eV from the conduction-band bottom by a hydrogen-like model.", "At a charge of +1, it has 8 Fe at 2.42 Å and 6 Ti at 2.83 Å, where Si had 8 Fe at 2.44 Å and 6 Ti at 2.82 Å. At a charge of 0, with one unpaired electron and 53% of the atoms' spin on four Fe, it has 8 Fe at 2.42 Å and 6 Ti at 2.83 Å, where Si had 8 Fe at 2.44 Å and 6 Ti at 2.82 Å.", "At a charge of 0 the host's own atoms have taken moments in the hybrid, which the runs without spin lack. That can make it far too stable, so these levels and energies can't be trusted. At a charge of −1 the extra electrons spread widely from each of the search's usual starting structures that settled in PBEsol, whose conduction band lies too low. So three distorted starting structures were relaxed again at a k-point where that band lies 0.17 eV higher. None gave a settled structure with those electrons localised in the gap. A DX centre isn't ruled out."]}, "run_times": {"this_property": ["Our DFT code, r²SCAN single point (4 atoms, 6×6×6 k-mesh): 4 s on 4 vCPUs (AMD EPYC).", "Our DFT code, HSE06 single point with band energies (4 atoms, 7×7×7 k-mesh, bands at 1 k-point): 14 s on 16 vCPUs (AMD EPYC).", "Our DFT code, r²SCAN single point with band energies (4 atoms, 432 k-points, bands at 4 k-points): 4 s on 4 vCPUs (AMD EPYC).", "Our DFT code, r²SCAN DFPT Γ-point phonons, permittivity and Born charges with their ground state (4 atoms, 8×8×8 k-mesh, further k-points of its own for the field's response): 17 s on 4 vCPUs (AMD EPYC).", "pydefect, finite-size charge corrections, 8 runs: 2 to 3 s each on 4 vCPUs (AMD EPYC), summing to 17 s.", "Its runs, timed or not, include those on the perfect crystal, and the semilocal search for the defect's structures."]}}